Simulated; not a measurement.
{"formula": "Cs3GeAsSe5", "space_group": "P2_1/c", "property": "band gap", "method": {"name": "HSE06, without phonons or spin–orbit coupling, but for the values that name the coupling", "program": "dft", "known_error": "In our tests on 150 semiconductors to which it gave 1 to 4 eV, HSE06 missed the measured gap by 0.3 eV on average, and was up to about 1 eV too narrow in ionic ones."}, "notes": ["HSE06's band edges were sought on its k-mesh, at points where the ground state's bands lie at or near their edges, and where its own levels pointed to a narrower gap. So a place that symmetry doesn't fix is usually taken from those bands, and is only rough.", "In our tests on 16 gaps under 4 eV, HSE06 with the coupling was 0.2 eV narrower than measured on average, and it can be 1 eV narrower in an ionic crystal.", "Coordinates of k are in the reciprocal axes of the conventional cell."], "values": {"band_gap_eV": 2.74, "gap_type": "indirect, but nearly direct", "valence_top_at": "Γ", "conduction_bottom_at": "near k = (0.19, 0.02, −0.32)", "least_direct_gap_eV": 2.77, "least_direct_gap_at": "near k = (0.16, 0.03, −0.28)", "band_gap_with_spin_orbit_eV": 2.68}, "structure": {"cell": {"a": 7.505, "b": 9.665, "c": 19.878, "beta": 103.14}, "sites": [["Cs", "4e", 0.0911, 0.1905, 0.4583], ["Cs", "4e", 0.1644, 0.0571, 0.2402], ["Cs", "4e", 0.3878, 0.7117, 0.4141], ["Ge", "4e", 0.4182, 0.71, 0.6281], ["As", "4e", 0.3316, 0.0459, 0.7024], ["Se", "4e", 0.0572, 0.1259, 0.6361], ["Se", "4e", 0.2378, 0.539, 0.5671], ["Se", "4e", 0.2829, 0.1149, 0.8183], ["Se", "4e", 0.2896, 0.7032, 0.223], ["Se", "4e", 0.4654, 0.5901, 0.0711]], "relaxed_in": "r²SCAN+rVV10", "starting_structure": "a calculated one from the Materials Project"}, "ground_state": {"method": "r²SCAN+rVV10", "program": "dft", "energy_above_hull_meV_per_atom": 0, "band_gap_eV": 2.2, "magnetic_order": "none"}, "notes_on_the_results": {"notes": ["At their nearest, the two edges' k-points lie 0.17 Å⁻¹ apart.", "The gap with spin–orbit coupling is HSE06's, less the 0.06 eV that the coupling takes from the gap in r²SCAN on this structure."]}, "run_times": {"this_property": ["HSE06 single point with band energies (40 atoms, 4 k-points, bands at 9 k-points): 2.2 min on 32 vCPUs (Intel Xeon).", "r²SCAN single point, 2 runs (40 atoms): 18 s (9 k-points) and 20 s (30 k-points) on 16 vCPUs.", "r²SCAN single point with band energies, 3 runs (40 atoms, 9 k-points): from 36 s (bands at 29 k-points) to 83 s (bands at 34 k-points) on 16 vCPUs (Intel Xeon), summing to 3.0 min.", "r²SCAN+SOC single point with band energies (40 atoms, 9 k-points, with a search for the band edges over many further k-points): 2.6 min on 16 vCPUs (Intel Xeon).", "Together these used 2.8 vCPU-hours.", "Of these, the runs added for a study of the band edges with spin–orbit coupling (methods run: r²SCAN, r²SCAN+SOC) used 1.7 vCPU-hours.", "A calculation may also rest on runs that weren't added for it."]}}